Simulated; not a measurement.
{"formula": "Co3Ga4", "space_group": "R-3m", "property": "surface energy and work function", "of": {"face": "(0 0 0 1)", "termination": "Ga, with Co at 0.97 Å beneath it as cut"}, "method": {"name": "r²SCAN on a slab", "program": "dft", "known_error": "In our r²SCAN tests on four faces of Fe and Ni, work functions were 0.25 to 1.0 eV too low, and Fe's mean surface energy matched measurement; other magnets' are untested."}, "notes": ["The slab was started in the crystal's magnetic order, and no other was tried at the face.", "The surface stress is rough: in our test on one face of a metal, it went from 0.8 to 1.9 N/m with the mesh and the thickness.", "The moments are sizes, for each element's outermost atoms, however deep those lie. Each is within a sphere whose radius is about 0.4 of its atom's shortest bond, so a change in that bond at the face changes the value by that alone.", "The cut breaks 21.5 Ga–Ga (2.72 to 2.74 Å) and 14.3 Co–Ga (2.42 Å) bonds per nm², for the two new faces together.", "The slab is bare and stoichiometric. A learned potential (PET-OMat) chose its cut and starting positions, from which r²SCAN relaxed it. A reconstruction may have been missed, and no other thickness was tried.", "The remaining notes are on the crystal's structure and ground state.", "r²SCAN puts the magnetic metals Cr, Fe and Co too low in energy beside many of their compounds, so one that has been made can seem unstable, most of all where that element is among its competing phases."], "caution": "The crystal's structure or ground state is in some doubt; see the notes after the results.", "structure": {"cell": {"a": 4.016, "c": 19.319}, "sites": [["Co", "3a", 0, 0, 0], ["Co", "6c", 0, 0, 0.2544], ["Ga", "6c", 0, 0, 0.1292], ["Ga", "6c", 0, 0, 0.3811]], "relaxed_in": "r²SCAN", "starting_structure": "a calculated one from the Alexandria database", "slab": {"atoms": 28, "thickness_A": 12.9, "surface_cell": {"a": 4.02, "b": 6.96, "gamma": 90.0}}}, "values": {"surface_energy_J_per_m2": 1.48, "work_function_eV": 4.81, "tensile_surface_stress_averaged_over_directions_N_per_m": 1.3, "outer_atoms_move_out_from_slab_middle_A": {"Ga": -0.04}, "moment_within_spheres_of_topmost_atoms_μB": {"Co": 0.88}, "their_moment_within_spheres_in_the_crystal_μB": {"Co": 0.7}}, "ground_state": {"method": "r²SCAN", "program": "dft", "energy_above_hull_meV_per_atom": 34, "magnetic_order": "antiferromagnetic"}, "notes_on_the_results": {"notes": ["The remaining notes are on the crystal's structure and ground state.", "DFT often gives a metal weak moments that the real one lacks, so this one's may not be real.", "In its magnetic order, a distortion shifts atoms by up to 0.01 Å, which is averaged out in the structure that is given."]}, "run_times": {"this_property": ["The learned potential PET-OMat, first guess at the structure, which DFT may not use (14 atoms): 13 s on 4 vCPUs (AMD EPYC).", "The learned potential PET-OMat, screening and relaxations of candidate slabs, 3 runs (at most 96 atoms): from 58 s (1 face) to 2.7 min (14 faces) on 16 vCPUs (AMD EPYC), summing to 5.1 min.", "r²SCAN relaxation in a fixed cell, 4 runs (spin-polarised, cell with vacuum): from 45 s (28 atoms, 54 k-points, 4 steps) to 3.4 min (56 atoms, 30 k-points, 5 steps) on 16 vCPUs (AMD EPYC), summing to 8.3 min.", "r²SCAN single point, 8 runs (spin-polarised): from 53 s (14 atoms, 1,232 k-points) to 3.9 min (56 atoms, 56 k-points, cell with vacuum) on 16 vCPUs (AMD EPYC), summing to 14 min.", "Together these used 7.4 vCPU-hours.", "These runs were for 4 cuts of its faces together."]}}